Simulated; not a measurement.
{"material": "amorphous Zn₅₆In₂₄Si₂₀ oxide", "family": "amorphous oxide semiconductors", "design": {"base": "Zn", "second": "Si", "second_percent": 20, "third": "In", "third_percent": 24, "fourth": null, "fourth_percent": 0}, "nominal_atomic_percent": {"In": 10.34, "O": 56.9, "Si": 8.62, "Zn": 24.14}, "method": "One cell of this glass, which learned potentials quenched from the melt and DFT then relaxed. One cell's values scatter about the glass's. Springs kept the hot anions from pairing. So fast a quench leaves more disorder than a real glass has, and the composition may really crystallise or unmix. VASP then calculated the cells in r²SCAN+rVV10 at one k-point, without spin. A cell counts as relaxed if no force is over 0.15 eV/Å. A learned potential proposes how the ions follow a strain or a field, and directions in which it slides are pinned. That can leave one cell's modulus a fifth too high. The moduli are Voigt's averages, an upper bound. Neighbours are counted within 1.32 times the cation's usual distance to its three nearest anions, and their means are over the cations. The mean bond length averages each kind of bond's median. The formation energy is from the elements' crystals and molecules, whose runs had their own cutoff and k-meshes, with no correction. The electrons' responses are plain r²SCAN's. ε∞ is from our DFT code, by perturbation theory on a 3×3×3 mesh, with the cells as VASP had relaxed them. The ions' part of κ is VASP's, with Born charges from a finite field at one k-point. The spectrum is VASP's, of independent electrons on a 3×3×3 mesh, with the empty bands raised by HSE06's shift. Tauc's line is fitted where α is 30,000 to 200,000 per cm, and no gap is given where it ends well below the cells' lowest transitions. The index is at 633 nm, from our DFT code's ε∞, with that spectrum's dispersion.", "check_against_measurements": {"summary": "Against measurements on dense films and bulk glasses of oxides and oxynitrides, this method's mean error, and its root-mean-square error in a change, were: density 1% low and 5% (45 cases); Young's modulus 18% low and 21% (29 cases); index 1% high and 3% (34 cases); dielectric constant κ 3% low and 37% (76 cases); Tauc gap 13% low and 23% (31 cases, and 1 with no value). Over amorphous materials of all sorts, they were 1% high and 2% for 50 bond lengths, and 1% high and 13% for 53 coordination numbers. No formation energy or thermal conductivity was compared. Those cases had ε∞ from VASP's finite field at one k-point, so the index and κ with our DFT code's ε∞ haven't been compared with measurements.", "properties": {"density": {"bar": "met", "least_change_taken_as_resolved": "12%"}, "Young's modulus": {"bar": "missed, with an error in a change of 21% (23% among films), against a bar of 11% and 64% for predicting no change", "least_change_taken_as_resolved": "26%"}, "refractive index": {"bar": "missed, with an error in a change of 4.1% among films, against a bar of 3.5% and 19% for predicting no change", "least_change_taken_as_resolved": "7%"}, "dielectric constant κ": {"bar": "missed, with an error in a change of 37% (45% among films), against a bar of 15% and 90% for predicting no change", "least_change_taken_as_resolved": "57%"}, "mean bond length": {"bar": "missed, with an error in a change of 2.7% among films, against a bar of 2% and 22% for predicting no change", "least_change_taken_as_resolved": "4%"}, "mean coordination number": {"bar": "missed, with an error in a change of 13% (15% among films), against a bar of 10% and 69% for predicting no change", "least_change_taken_as_resolved": "17%"}}}, "atoms_in_the_cell": {"In": 10, "O": 57, "Si": 9, "Zn": 24}, "density_g_per_cm3": 5.129, "youngs_modulus_gpa": 87.361, "mean_coordination": 4.488, "mean_bond_length_angstrom": 1.975, "formation_energy_ev_per_atom": -1.989, "static_dielectric_constant": 12.126, "refractive_index": 1.918, "bulk_modulus_gpa": 92.515, "shear_modulus_gpa": 32.534, "electronic_dielectric_constant": 3.553, "hse06_gap_between_levels_at_gamma_ev": 2.683, "failures": [], "structure_from_the_learned_potential": {"cubic_cell_side_angstrom": 10.865, "positions_angstrom": {"In": [[0.335, 7.282, 5.254], [8.939, 5.105, 6.155], [6.486, 9.66, 10.588], [7.739, 8.333, 5.065], [7.077, 0.862, 2.723], [9.691, 10.59, 0.292], [1.017, 2.927, 7.184], [6.034, 2.487, 8.328], [1.943, 10.71, 5.622], [3.219, 4.229, 10.203]], "O": [[1.061, 6.644, 7.225], [4.631, 5.781, 7.793], [7.596, 3.284, 9.548], [10.62, 5.329, 4.713], [2.988, 10.27, 3.838], [5.935, 9.206, 4.642], [8.066, 6.683, 3.348], [3.278, 7.047, 5.314], [8.784, 6.609, 8.994], [8.874, 9.453, 3.584], [9.199, 1.28, 3.217], [0.084, 2.007, 8.796], [6.156, 5.458, 10.628], [4.412, 10.577, 10.369], [10.86, 10.476, 2.141], [2.97, 1.032, 1.614], [10.453, 2.854, 5.471], [2.111, 8.515, 0.652], [5.2, 2.004, 6.6], [2.375, 1.584, 6.493], [0.604, 3.363, 3.024], [4.771, 4.592, 5.525], [4.166, 10.034, 6.618], [6.508, 8.153, 1.257], [9.751, 8.434, 0.809], [0.916, 0.241, 10.473], [8.518, 1.33, 7.357], [8.374, 4.272, 1.931], [5.14, 10.752, 2.425], [9.23, 7.252, 6.073], [10.705, 8.547, 8.672], [9.998, 1.944, 0.363], [2.44, 8.193, 8.914], [10.053, 4.297, 7.738], [4.042, 1.971, 3.779], [1.941, 4.059, 5.381], [6.153, 6.798, 5.814], [7.716, 10.695, 1.037], [7.926, 9.579, 6.927], [7.954, 4.268, 4.561], [7.015, 4.723, 7.266], [6.034, 5.063, 2.848], [3.55, 6.399, 10.514], [4.346, 7.289, 2.715], [6.414, 0.349, 8.56], [1.305, 8.969, 6.476], [10.837, 10.828, 4.851], [8.608, 10.188, 9.355], [1.026, 7.871, 3.483], [6.102, 2.324, 1.498], [2.16, 4.387, 8.306], [1.567, 2.935, 10.827], [3.539, 4.106, 1.466], [7.086, 1.006, 4.752], [5.776, 8.501, 9.041], [4.619, 2.785, 9.795], [0.934, 6.409, 10.294]], "Si": [[0.521, 1.818, 10.342], [2.259, 7.378, 10.366], [7.917, 10.812, 8.004], [5.69, 5.433, 6.602], [10.0, 10.691, 3.502], [7.677, 5.092, 3.199], [0.513, 3.894, 4.568], [3.761, 0.567, 2.979], [1.171, 8.179, 7.872]], "Zn": [[4.656, 8.306, 5.923], [10.028, 7.337, 10.199], [9.757, 2.858, 2.106], [7.528, 5.264, 9.205], [5.618, 0.291, 5.759], [3.754, 2.775, 5.626], [4.637, 10.051, 8.455], [2.593, 10.402, 0.223], [9.163, 2.723, 8.624], [6.983, 3.76, 0.52], [5.175, 6.769, 9.378], [8.899, 8.187, 7.897], [4.719, 1.473, 0.327], [4.721, 6.043, 4.176], [5.386, 6.4, 1.284], [8.762, 1.766, 5.328], [5.519, 8.867, 2.792], [2.101, 2.927, 1.884], [0.53, 8.607, 1.852], [2.841, 5.59, 6.701], [2.871, 8.099, 3.615], [0.454, 5.387, 8.682], [8.307, 8.134, 2.048], [4.902, 3.428, 2.629]]}}, "structure_relaxed_by_dft": {"cubic_cell_side_angstrom": 10.792, "positions_angstrom": {"In": [[0.336, 7.265, 5.256], [8.889, 5.098, 6.152], [6.43, 9.583, 10.468], [7.68, 8.287, 5.039], [7.046, 0.816, 2.682], [9.638, 10.503, 0.257], [1.001, 2.911, 7.134], [6.038, 2.489, 8.256], [1.973, 10.631, 5.61], [3.25, 4.202, 10.119]], "O": [[1.046, 6.596, 7.225], [4.589, 5.679, 7.744], [7.564, 3.252, 9.524], [10.543, 5.323, 4.698], [2.948, 10.172, 3.787], [5.871, 9.146, 4.59], [8.01, 6.657, 3.363], [3.234, 6.996, 5.285], [8.712, 6.572, 8.935], [8.787, 9.43, 3.554], [9.151, 1.304, 3.195], [0.093, 1.938, 8.708], [6.075, 5.377, 10.528], [4.378, 10.464, 10.293], [0.004, 10.428, 2.111], [2.939, 1.04, 1.584], [10.387, 2.843, 5.423], [2.12, 8.446, 0.718], [5.19, 1.98, 6.551], [2.37, 1.579, 6.486], [0.612, 3.378, 2.983], [4.761, 4.538, 5.447], [4.077, 9.968, 6.545], [6.437, 8.066, 1.19], [9.663, 8.374, 0.812], [0.925, 0.214, 10.383], [8.395, 1.397, 7.285], [8.343, 4.273, 1.918], [5.097, 10.663, 2.368], [9.164, 7.23, 6.076], [10.639, 8.501, 8.682], [9.937, 1.935, 0.337], [2.44, 8.144, 8.901], [9.998, 4.263, 7.714], [4.0, 1.933, 3.766], [1.945, 4.049, 5.336], [6.124, 6.758, 5.811], [7.666, 10.605, 0.987], [7.851, 9.557, 6.834], [7.919, 4.216, 4.553], [6.972, 4.644, 7.22], [5.999, 5.028, 2.836], [3.565, 6.36, 10.467], [4.28, 7.225, 2.676], [6.359, 0.347, 8.538], [1.283, 8.919, 6.469], [0.012, 10.734, 4.822], [8.58, 10.123, 9.238], [0.991, 7.78, 3.461], [6.07, 2.29, 1.499], [2.164, 4.346, 8.257], [1.579, 2.926, 10.731], [3.556, 4.112, 1.464], [7.012, 1.03, 4.688], [5.763, 8.444, 8.885], [4.591, 2.728, 9.701], [0.944, 6.34, 10.288]], "Si": [[0.543, 1.795, 10.257], [2.262, 7.323, 10.35], [7.849, 10.777, 7.919], [5.657, 5.369, 6.547], [9.947, 10.644, 3.484], [7.634, 5.063, 3.196], [0.513, 3.895, 4.528], [3.723, 0.545, 2.94], [1.166, 8.131, 7.864]], "Zn": [[4.623, 8.237, 5.885], [9.958, 7.251, 10.159], [9.711, 2.857, 2.066], [7.476, 5.222, 9.155], [5.567, 0.275, 5.68], [3.73, 2.752, 5.607], [4.564, 10.008, 8.373], [2.581, 10.311, 0.238], [9.122, 2.696, 8.614], [6.944, 3.726, 0.543], [5.155, 6.735, 9.275], [8.825, 8.192, 7.885], [4.701, 1.44, 0.316], [4.631, 5.98, 4.12], [5.282, 6.317, 1.243], [8.639, 1.882, 5.243], [5.468, 8.782, 2.737], [2.106, 2.933, 1.868], [0.499, 8.546, 1.859], [2.802, 5.548, 6.663], [2.828, 8.071, 3.57], [0.469, 5.327, 8.676], [8.21, 8.091, 2.031], [4.891, 3.38, 2.649]]}}, "run_times": ["r²SCAN response to a field in our DFT code, 4 runs (95 to 100 atoms): 24 to 33 s each on one H100."]}